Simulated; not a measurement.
{"formula": "PbY2O4", "space_group": "Fd-3m", "property": "spin–orbit splittings at the band edges", "method": {"name": "r²SCAN with spin–orbit coupling", "program": "dft", "known_error": "In our tests on 11 semiconductors with no atom heavier than tellurium, r²SCAN's split-off energies were typically 5% under the measured ones (in Carrier and Wei, arXiv:cond-mat/0403409), while its gaps are usually too narrow, and its spin splittings have had only one test against measurement (Sakano et al., arXiv:1205.3005)."}, "notes": ["The bands, and so the gap, were made self-consistent with spin–orbit coupling, with no atom moved.", "The crystal has an inversion, which with time reversal keeps every level twofold, so no band's spins are split.", "Coordinates of k are in the reciprocal axes of the conventional cell.", "The remaining notes are on the crystal's structure and ground state.", "The gap in r²SCAN is typically 20 to 30% too narrow, by our tests.", "With spin–orbit coupling a gap in r²SCAN is usually too narrow, so it needn't be nearer the real one than the gap without."], "values": {"r²SCAN_gap_without_the_coupling_eV": 3.46, "r²SCAN_gap_with_the_coupling_eV": 2.89, "valence_top_at": "near k = (1, 0.23, 0.21)", "conduction_bottom_at": "Γ", "valence_spin_splitting_meV": 0, "valence_spin_splitting_coefficient_α_eV_Å": 0, "conduction_spin_splitting_meV": 0, "conduction_spin_splitting_coefficient_α_eV_Å": 0}, "structure": {"origin_choice": 2, "cell": {"a": 9.803}, "sites": [["Pb", "8a", 0.125, 0.125, 0.125], ["Y", "16d", 0.5, 0.5, 0.5], ["O", "32e", 0.2678, 0.2678, 0.2678]], "relaxed_in": "r²SCAN", "starting_structure": "a calculated one from the Open Quantum Materials Database"}, "ground_state": {"method": "r²SCAN", "program": "dft", "energy_above_hull_meV_per_atom": 96, "magnetic_order": "none"}, "notes_on_the_results": {"notes": ["Without the coupling, neither edge is a threefold level that lies clear of the other bands, so no split-off energy is given."]}, "run_times": {"this_property": ["r²SCAN+SOC single point with band energies (14 atoms, 4×4×4 k-mesh, with a search for the band edges over many further k-points): 6 s on 16 vCPUs (Intel Xeon)."]}}